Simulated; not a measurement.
{"series": "A film of tetragonal (P4mm) BaTiO₃ (001), 17 cation planes thick, ending in BaO, at the polar bulk's lattice, between Pt(001) electrodes", "what_changes": "the interlayer, one plane thick, at the top face", "about": "These values are gathered from the members' own records, and the series may have further members that aren't given here. A pair of members is compared in the methods that have both. The methods disagree on it if two put it in opposite orders, each by more than any stated margin, and it's otherwise too close to tell if one is within that margin. Signs are counted likewise. A percentage is null where the mean size is within the margin. Agreement between methods doesn't show that they're right.", "quantities": [{"quantity": "the electron barrier at the top electrode, with the polarisation pointing away from it, with HSE06's band edges, in eV", "methods_and_checks": ["Each is a shorted, periodic stack at 0 K, relaxed in r²SCAN+rVV10 in VASP from one domain, with interfaces that the learned potential PET-MAD proposed. The other methods are single points on that structure. The electrodes are strained onto the film, by amounts and in cells that can differ between members. An alloy is one ordered arrangement. A stack with an electrode of pure Fe, Co or Ni has collinear spin, and any other has no spin, even if it's magnetic. A barrier is the distance from the Fermi level to the film's band edge, extrapolated to its outermost cations along the straight line of the electrostatic potential at its middle's atoms, whose slope is the field. In a polar (001) fluorite that line is fitted with a tail from each face, which falls to 31% a plane, so its field is the one that the middle would have without the faces' distortions. The values with HSE06's edges are r²SCAN+rVV10's, moved by HSE06's shift of the edge in the film's bulk, so for one bulk their changes are r²SCAN+rVV10's own. These ideal interfaces miss our marks against measured ones, which are rough, oxidised and full of defects. Our 52 barriers with HSE06's edges are a mean of 0.6 eV (28%) off, counting three that we couldn't calculate as wholly wrong, and their changes between electrodes 0.47 eV (94%), with 71% of signs right. In GaN the Fermi level always came out too near the valence band, by up to 1.2 eV. In our own tests, HSE06 in the whole stack differed from its edges alone by a mean of 0.15 eV, and by up to 0.7 (25%). An electrode twice as thick moved two stacks' barriers by up to 0.07 eV (3%), and Quantum ESPRESSO matched VASP's PBEsol barriers to a mean of 0.01 eV (under 1%). Faces of nearly the same energy can have very different barriers, and the search can miss a lower one. Between HfO₂, Hf₀.₅Zr₀.₅O₂ and ZrO₂ on one electrode, beyond the usual shift between those films, 30% of the barriers differed by over 0.25 eV (14% of their mean), and the worst by 2.5 eV, which can reverse the change on switching. So such a difference may come from the face that was found, and not from the film or electrode."], "members": [{"member": "Ca in place of all the outermost cations", "note": "Polarised upwards: Its polarisation reversed. It has doubts on the k-mesh.", "HSE06's edges on r²SCAN+rVV10's line-up": 1.3}, {"member": "La in place of all the outermost cations", "note": "Polarised upwards: Its polarisation reversed.", "HSE06's edges on r²SCAN+rVV10's line-up": 1.41}, {"member": "Pb in place of all the outermost cations", "HSE06's edges on r²SCAN+rVV10's line-up": 1.21}, {"member": "Sr in place of all the outermost cations", "HSE06's edges on r²SCAN+rVV10's line-up": 1.28}, {"member": "no change", "HSE06's edges on r²SCAN+rVV10's line-up": 0.99}]}, {"quantity": "the electron barrier at the top electrode, with the polarisation pointing away from it, in eV", "methods_and_checks": ["Each is a shorted, periodic stack at 0 K, relaxed in r²SCAN+rVV10 in VASP from one domain, with interfaces that the learned potential PET-MAD proposed. The other methods are single points on that structure. The electrodes are strained onto the film, by amounts and in cells that can differ between members. An alloy is one ordered arrangement. A stack with an electrode of pure Fe, Co or Ni has collinear spin, and any other has no spin, even if it's magnetic. A barrier is the distance from the Fermi level to the film's band edge, extrapolated to its outermost cations along the straight line of the electrostatic potential at its middle's atoms, whose slope is the field. In a polar (001) fluorite that line is fitted with a tail from each face, which falls to 31% a plane, so its field is the one that the middle would have without the faces' distortions. These ideal interfaces miss our marks against measured ones, which are rough, oxidised and full of defects. Our 52 barriers with HSE06's edges are a mean of 0.6 eV (28%) off, counting three that we couldn't calculate as wholly wrong, and their changes between electrodes 0.47 eV (94%), with 71% of signs right. In GaN the Fermi level always came out too near the valence band, by up to 1.2 eV. In our own tests, HSE06 in the whole stack differed from its edges alone by a mean of 0.15 eV, and by up to 0.7 (25%). An electrode twice as thick moved two stacks' barriers by up to 0.07 eV (3%), and Quantum ESPRESSO matched VASP's PBEsol barriers to a mean of 0.01 eV (under 1%). Faces of nearly the same energy can have very different barriers, and the search can miss a lower one. Between HfO₂, Hf₀.₅Zr₀.₅O₂ and ZrO₂ on one electrode, beyond the usual shift between those films, 30% of the barriers differed by over 0.25 eV (14% of their mean), and the worst by 2.5 eV, which can reverse the change on switching. So such a difference may come from the face that was found, and not from the film or electrode."], "members": [{"member": "Ca in place of all the outermost cations", "note": "Polarised upwards: Its polarisation reversed. It has doubts on the k-mesh.", "r²SCAN+rVV10": 0.91, "PBEsol": 0.76, "LDA": 0.71, "RPBE": 0.8, "TASK": 1.12}, {"member": "La in place of all the outermost cations", "note": "Polarised upwards: Its polarisation reversed.", "r²SCAN+rVV10": 1.02, "PBEsol": 0.86, "LDA": 0.79, "RPBE": 0.92}, {"member": "Pb in place of all the outermost cations", "r²SCAN+rVV10": 0.82, "PBEsol": 0.67, "LDA": 0.64, "RPBE": 0.72, "TASK": 1.04}, {"member": "Sr in place of all the outermost cations", "r²SCAN+rVV10": 0.89, "PBEsol": 0.74, "LDA": 0.69, "RPBE": 0.78, "TASK": 1.09}, {"member": "no change", "r²SCAN+rVV10": 0.6, "PBEsol": 0.47, "LDA": 0.42, "RPBE": 0.51, "TASK": 0.76}], "agreement": {"margin": 0.05, "all methods": {"on_each_member's_sign": {"agree": 5, "disagree": 0}, "on_each_pair's_order": {"agree": 8, "disagree": 0, "too_close_to_tell": 2}}, "PBEsol against r²SCAN+rVV10": {"on_each_member's_sign": {"agree": 5, "disagree": 0}, "on_each_pair's_order": {"agree": 9, "disagree": 0, "too_close_to_tell": 1}, "mean_difference": -0.148, "mean_absolute_difference_as_percent_of_the_mean_size": 17.5, "mean_absolute_difference_in_changes_between_members_as_percent_of_their_mean_size": 6.5}, "LDA against r²SCAN+rVV10": {"on_each_member's_sign": {"agree": 5, "disagree": 0}, "on_each_pair's_order": {"agree": 8, "disagree": 0, "too_close_to_tell": 2}, "mean_difference": -0.198, "mean_absolute_difference_as_percent_of_the_mean_size": 23.3, "mean_absolute_difference_in_changes_between_members_as_percent_of_their_mean_size": 12.9}, "RPBE against r²SCAN+rVV10": {"on_each_member's_sign": {"agree": 5, "disagree": 0}, "on_each_pair's_order": {"agree": 9, "disagree": 0, "too_close_to_tell": 1}, "mean_difference": -0.102, "mean_absolute_difference_as_percent_of_the_mean_size": 12.0, "mean_absolute_difference_in_changes_between_members_as_percent_of_their_mean_size": 5.4}, "TASK against r²SCAN+rVV10": {"on_each_member's_sign": {"agree": 4, "disagree": 0}, "on_each_pair's_order": {"agree": 4, "disagree": 0, "too_close_to_tell": 2}, "mean_difference": 0.198, "mean_absolute_difference_as_percent_of_the_mean_size": 24.5, "mean_absolute_difference_in_changes_between_members_as_percent_of_their_mean_size": 19.0}}}, {"quantity": "the upward polarisation in the film's middle, as a share of the bulk's at the same strain, after relaxing from the upward state", "methods_and_checks": ["Each is a shorted, periodic stack at 0 K, relaxed in r²SCAN+rVV10 in VASP from one domain, with interfaces that the learned potential PET-MAD proposed. The other methods are single points on that structure. The electrodes are strained onto the film, by amounts and in cells that can differ between members. An alloy is one ordered arrangement. A stack with an electrode of pure Fe, Co or Ni has collinear spin, and any other has no spin, even if it's magnetic. The barriers' changes on switching also miss our mark. Eight are a mean of 0.7 eV (130%) from measured ones, which is worse than guessing no change. SrRuO₃'s screening length on BaTiO₃ is 2.1 and 3.4 times two measured ones. An electrode twice as thick moved two stacks' changes by 0.05 eV (14 and 10%). Faces of nearly the same energy can have very different barriers, and the search can miss a lower one. Between HfO₂, Hf₀.₅Zr₀.₅O₂ and ZrO₂ on one electrode, beyond the usual shift between those films, 30% of the barriers differed by over 0.25 eV (14% of their mean), and the worst by 2.5 eV, which can reverse the change on switching. So such a difference may come from the face that was found, and not from the film or electrode."], "members": [{"member": "Ca in place of all the outermost cations", "note": "Polarised upwards: Its polarisation reversed. It has doubts on the k-mesh.", "r²SCAN+rVV10": -1.05}, {"member": "La in place of all the outermost cations", "note": "Polarised upwards: Its polarisation reversed.", "r²SCAN+rVV10": -1.04}, {"member": "Pb in place of all the outermost cations", "r²SCAN+rVV10": 0.96}, {"member": "Sr in place of all the outermost cations", "r²SCAN+rVV10": 0.98}, {"member": "no change", "r²SCAN+rVV10": 1.11}]}, {"quantity": "the downward polarisation in the film's middle, as a share of the bulk's at the same strain, after relaxing from the downward state", "methods_and_checks": ["Each is a shorted, periodic stack at 0 K, relaxed in r²SCAN+rVV10 in VASP from one domain, with interfaces that the learned potential PET-MAD proposed. The other methods are single points on that structure. The electrodes are strained onto the film, by amounts and in cells that can differ between members. An alloy is one ordered arrangement. A stack with an electrode of pure Fe, Co or Ni has collinear spin, and any other has no spin, even if it's magnetic. The barriers' changes on switching also miss our mark. Eight are a mean of 0.7 eV (130%) from measured ones, which is worse than guessing no change. SrRuO₃'s screening length on BaTiO₃ is 2.1 and 3.4 times two measured ones. An electrode twice as thick moved two stacks' changes by 0.05 eV (14 and 10%). Faces of nearly the same energy can have very different barriers, and the search can miss a lower one. Between HfO₂, Hf₀.₅Zr₀.₅O₂ and ZrO₂ on one electrode, beyond the usual shift between those films, 30% of the barriers differed by over 0.25 eV (14% of their mean), and the worst by 2.5 eV, which can reverse the change on switching. So such a difference may come from the face that was found, and not from the film or electrode."], "members": [{"member": "Ca in place of all the outermost cations", "note": "Polarised upwards: Its polarisation reversed. It has doubts on the k-mesh.", "r²SCAN+rVV10": 1.07}, {"member": "La in place of all the outermost cations", "note": "Polarised upwards: Its polarisation reversed.", "r²SCAN+rVV10": 1.05}, {"member": "Pb in place of all the outermost cations", "r²SCAN+rVV10": 1.08}, {"member": "Sr in place of all the outermost cations", "r²SCAN+rVV10": 1.06}]}, {"quantity": "the electron barrier at the top electrode, with the polarisation pointing towards it, with HSE06's band edges, in eV", "methods_and_checks": ["Each is a shorted, periodic stack at 0 K, relaxed in r²SCAN+rVV10 in VASP from one domain, with interfaces that the learned potential PET-MAD proposed. The other methods are single points on that structure. The electrodes are strained onto the film, by amounts and in cells that can differ between members. An alloy is one ordered arrangement. A stack with an electrode of pure Fe, Co or Ni has collinear spin, and any other has no spin, even if it's magnetic. A barrier is the distance from the Fermi level to the film's band edge, extrapolated to its outermost cations along the straight line of the electrostatic potential at its middle's atoms, whose slope is the field. In a polar (001) fluorite that line is fitted with a tail from each face, which falls to 31% a plane, so its field is the one that the middle would have without the faces' distortions. The values with HSE06's edges are r²SCAN+rVV10's, moved by HSE06's shift of the edge in the film's bulk, so for one bulk their changes are r²SCAN+rVV10's own. These ideal interfaces miss our marks against measured ones, which are rough, oxidised and full of defects. Our 52 barriers with HSE06's edges are a mean of 0.6 eV (28%) off, counting three that we couldn't calculate as wholly wrong, and their changes between electrodes 0.47 eV (94%), with 71% of signs right. In GaN the Fermi level always came out too near the valence band, by up to 1.2 eV. In our own tests, HSE06 in the whole stack differed from its edges alone by a mean of 0.15 eV, and by up to 0.7 (25%). An electrode twice as thick moved two stacks' barriers by up to 0.07 eV (3%), and Quantum ESPRESSO matched VASP's PBEsol barriers to a mean of 0.01 eV (under 1%). Faces of nearly the same energy can have very different barriers, and the search can miss a lower one. Between HfO₂, Hf₀.₅Zr₀.₅O₂ and ZrO₂ on one electrode, beyond the usual shift between those films, 30% of the barriers differed by over 0.25 eV (14% of their mean), and the worst by 2.5 eV, which can reverse the change on switching. So such a difference may come from the face that was found, and not from the film or electrode."], "members": [{"member": "Pb in place of all the outermost cations", "HSE06's edges on r²SCAN+rVV10's line-up": 0.99}, {"member": "Sr in place of all the outermost cations", "HSE06's edges on r²SCAN+rVV10's line-up": 0.96}, {"member": "no change", "HSE06's edges on r²SCAN+rVV10's line-up": 1.45}]}, {"quantity": "the electron barrier at the top electrode, with the polarisation pointing towards it, in eV", "methods_and_checks": ["Each is a shorted, periodic stack at 0 K, relaxed in r²SCAN+rVV10 in VASP from one domain, with interfaces that the learned potential PET-MAD proposed. The other methods are single points on that structure. The electrodes are strained onto the film, by amounts and in cells that can differ between members. An alloy is one ordered arrangement. A stack with an electrode of pure Fe, Co or Ni has collinear spin, and any other has no spin, even if it's magnetic. A barrier is the distance from the Fermi level to the film's band edge, extrapolated to its outermost cations along the straight line of the electrostatic potential at its middle's atoms, whose slope is the field. In a polar (001) fluorite that line is fitted with a tail from each face, which falls to 31% a plane, so its field is the one that the middle would have without the faces' distortions. These ideal interfaces miss our marks against measured ones, which are rough, oxidised and full of defects. Our 52 barriers with HSE06's edges are a mean of 0.6 eV (28%) off, counting three that we couldn't calculate as wholly wrong, and their changes between electrodes 0.47 eV (94%), with 71% of signs right. In GaN the Fermi level always came out too near the valence band, by up to 1.2 eV. In our own tests, HSE06 in the whole stack differed from its edges alone by a mean of 0.15 eV, and by up to 0.7 (25%). An electrode twice as thick moved two stacks' barriers by up to 0.07 eV (3%), and Quantum ESPRESSO matched VASP's PBEsol barriers to a mean of 0.01 eV (under 1%). Faces of nearly the same energy can have very different barriers, and the search can miss a lower one. Between HfO₂, Hf₀.₅Zr₀.₅O₂ and ZrO₂ on one electrode, beyond the usual shift between those films, 30% of the barriers differed by over 0.25 eV (14% of their mean), and the worst by 2.5 eV, which can reverse the change on switching. So such a difference may come from the face that was found, and not from the film or electrode."], "members": [{"member": "Pb in place of all the outermost cations", "r²SCAN+rVV10": 0.59, "PBEsol": 0.42, "LDA": 0.36, "RPBE": 0.46, "TASK": 0.81}, {"member": "Sr in place of all the outermost cations", "r²SCAN+rVV10": 0.57, "PBEsol": 0.42, "LDA": 0.33, "RPBE": 0.46, "TASK": 0.75}, {"member": "no change", "r²SCAN+rVV10": 1.06, "PBEsol": 0.87, "LDA": 0.78, "RPBE": 0.9, "TASK": 1.27}], "agreement": {"margin": 0.05, "all methods": {"on_each_member's_sign": {"agree": 3, "disagree": 0}, "on_each_pair's_order": {"agree": 2, "disagree": 0, "too_close_to_tell": 1}}, "PBEsol against r²SCAN+rVV10": {"on_each_member's_sign": {"agree": 3, "disagree": 0}, "on_each_pair's_order": {"agree": 2, "disagree": 0, "too_close_to_tell": 1}, "mean_difference": -0.17, "mean_absolute_difference_as_percent_of_the_mean_size": 23.0, "mean_absolute_difference_in_changes_between_members_as_percent_of_their_mean_size": 8.2}, "LDA against r²SCAN+rVV10": {"on_each_member's_sign": {"agree": 3, "disagree": 0}, "on_each_pair's_order": {"agree": 2, "disagree": 0, "too_close_to_tell": 1}, "mean_difference": -0.25, "mean_absolute_difference_as_percent_of_the_mean_size": 33.8, "mean_absolute_difference_in_changes_between_members_as_percent_of_their_mean_size": 10.2}, "RPBE against r²SCAN+rVV10": {"on_each_member's_sign": {"agree": 3, "disagree": 0}, "on_each_pair's_order": {"agree": 2, "disagree": 0, "too_close_to_tell": 1}, "mean_difference": -0.133, "mean_absolute_difference_as_percent_of_the_mean_size": 18.0, "mean_absolute_difference_in_changes_between_members_as_percent_of_their_mean_size": 10.2}, "TASK against r²SCAN+rVV10": {"on_each_member's_sign": {"agree": 3, "disagree": 0}, "on_each_pair's_order": {"agree": 2, "disagree": 0, "too_close_to_tell": 1}, "mean_difference": 0.203, "mean_absolute_difference_as_percent_of_the_mean_size": 27.5, "mean_absolute_difference_in_changes_between_members_as_percent_of_their_mean_size": 8.2}}}, {"quantity": "the top electrode's electron barrier with the polarisation pointing away from it, less that with it pointing towards it, in eV", "methods_and_checks": ["Each is a shorted, periodic stack at 0 K, relaxed in r²SCAN+rVV10 in VASP from one domain, with interfaces that the learned potential PET-MAD proposed. The other methods are single points on that structure. The electrodes are strained onto the film, by amounts and in cells that can differ between members. An alloy is one ordered arrangement. A stack with an electrode of pure Fe, Co or Ni has collinear spin, and any other has no spin, even if it's magnetic. A barrier is the distance from the Fermi level to the film's band edge, extrapolated to its outermost cations along the straight line of the electrostatic potential at its middle's atoms, whose slope is the field. In a polar (001) fluorite that line is fitted with a tail from each face, which falls to 31% a plane, so its field is the one that the middle would have without the faces' distortions. A cubic electrode on a perovskite starts from one registry in both polarities, and otherwise each polarity has its own lowest interfaces. A change in their bonding can outweigh the imperfect screening, and reverse the sign. The barriers' changes on switching also miss our mark. Eight are a mean of 0.7 eV (130%) from measured ones, which is worse than guessing no change. SrRuO₃'s screening length on BaTiO₃ is 2.1 and 3.4 times two measured ones. An electrode twice as thick moved two stacks' changes by 0.05 eV (14 and 10%). Faces of nearly the same energy can have very different barriers, and the search can miss a lower one. Between HfO₂, Hf₀.₅Zr₀.₅O₂ and ZrO₂ on one electrode, beyond the usual shift between those films, 30% of the barriers differed by over 0.25 eV (14% of their mean), and the worst by 2.5 eV, which can reverse the change on switching. So such a difference may come from the face that was found, and not from the film or electrode."], "members": [{"member": "Pb in place of all the outermost cations", "r²SCAN+rVV10": 0.23, "PBEsol": 0.25, "LDA": 0.27, "RPBE": 0.26, "TASK": 0.23}, {"member": "Sr in place of all the outermost cations", "r²SCAN+rVV10": 0.32, "PBEsol": 0.32, "LDA": 0.36, "RPBE": 0.32, "TASK": 0.34}, {"member": "no change", "r²SCAN+rVV10": -0.45, "PBEsol": -0.4, "LDA": -0.36, "RPBE": -0.4, "TASK": -0.51}], "agreement": {"margin": 0.05, "all methods": {"on_each_member's_sign": {"agree": 3, "disagree": 0}, "on_each_pair's_order": {"agree": 3, "disagree": 0}}, "PBEsol against r²SCAN+rVV10": {"on_each_member's_sign": {"agree": 3, "disagree": 0}, "on_each_pair's_order": {"agree": 3, "disagree": 0}, "mean_difference": 0.0233, "mean_absolute_difference_as_percent_of_the_mean_size": 7.0, "mean_absolute_difference_in_changes_between_members_as_percent_of_their_mean_size": 6.5}, "LDA against r²SCAN+rVV10": {"on_each_member's_sign": {"agree": 3, "disagree": 0}, "on_each_pair's_order": {"agree": 3, "disagree": 0}, "mean_difference": 0.0567, "mean_absolute_difference_as_percent_of_the_mean_size": 17.0, "mean_absolute_difference_in_changes_between_members_as_percent_of_their_mean_size": 6.5}, "RPBE against r²SCAN+rVV10": {"on_each_member's_sign": {"agree": 3, "disagree": 0}, "on_each_pair's_order": {"agree": 3, "disagree": 0}, "mean_difference": 0.0267, "mean_absolute_difference_as_percent_of_the_mean_size": 8.0, "mean_absolute_difference_in_changes_between_members_as_percent_of_their_mean_size": 6.5}, "TASK against r²SCAN+rVV10": {"on_each_member's_sign": {"agree": 3, "disagree": 0}, "on_each_pair's_order": {"agree": 3, "disagree": 0}, "mean_difference": -0.0133, "mean_absolute_difference_as_percent_of_the_mean_size": 8.0, "mean_absolute_difference_in_changes_between_members_as_percent_of_their_mean_size": 10.4}}}, {"quantity": "the top electrode's effective screening length, in Å", "methods_and_checks": ["Each is a shorted, periodic stack at 0 K, relaxed in r²SCAN+rVV10 in VASP from one domain, with interfaces that the learned potential PET-MAD proposed. The other methods are single points on that structure. The electrodes are strained onto the film, by amounts and in cells that can differ between members. An alloy is one ordered arrangement. A stack with an electrode of pure Fe, Co or Ni has collinear spin, and any other has no spin, even if it's magnetic. A barrier is the distance from the Fermi level to the film's band edge, extrapolated to its outermost cations along the straight line of the electrostatic potential at its middle's atoms, whose slope is the field. In a polar (001) fluorite that line is fitted with a tail from each face, which falls to 31% a plane, so its field is the one that the middle would have without the faces' distortions. The effective screening length is ε₀ times the barrier's change on switching, over the displacement field's. A cubic electrode on a perovskite starts from one registry in both polarities, and otherwise each polarity has its own lowest interfaces. A change in their bonding can outweigh the imperfect screening, and reverse the sign. The barriers' changes on switching also miss our mark. Eight are a mean of 0.7 eV (130%) from measured ones, which is worse than guessing no change. SrRuO₃'s screening length on BaTiO₃ is 2.1 and 3.4 times two measured ones. An electrode twice as thick moved two stacks' changes by 0.05 eV (14 and 10%). Faces of nearly the same energy can have very different barriers, and the search can miss a lower one. Between HfO₂, Hf₀.₅Zr₀.₅O₂ and ZrO₂ on one electrode, beyond the usual shift between those films, 30% of the barriers differed by over 0.25 eV (14% of their mean), and the worst by 2.5 eV, which can reverse the change on switching. So such a difference may come from the face that was found, and not from the film or electrode."], "members": [{"member": "Pb in place of all the outermost cations", "r²SCAN+rVV10": 0.029}, {"member": "Sr in place of all the outermost cations", "r²SCAN+rVV10": 0.04}, {"member": "no change", "r²SCAN+rVV10": -0.051}]}, {"quantity": "the built-in voltage, as the top's electron barrier less the bottom's at no displacement field, in V", "methods_and_checks": ["Each is a shorted, periodic stack at 0 K, relaxed in r²SCAN+rVV10 in VASP from one domain, with interfaces that the learned potential PET-MAD proposed. The other methods are single points on that structure. The electrodes are strained onto the film, by amounts and in cells that can differ between members. An alloy is one ordered arrangement. A stack with an electrode of pure Fe, Co or Ni has collinear spin, and any other has no spin, even if it's magnetic. A barrier is the distance from the Fermi level to the film's band edge, extrapolated to its outermost cations along the straight line of the electrostatic potential at its middle's atoms, whose slope is the field. In a polar (001) fluorite that line is fitted with a tail from each face, which falls to 31% a plane, so its field is the one that the middle would have without the faces' distortions. The four built-in voltages that we checked against measurements were a mean of 1.3 V (about 190%) off, and two had the wrong sign. Faces of nearly the same energy can have very different barriers, and the search can miss a lower one. Between HfO₂, Hf₀.₅Zr₀.₅O₂ and ZrO₂ on one electrode, beyond the usual shift between those films, 30% of the barriers differed by over 0.25 eV (14% of their mean), and the worst by 2.5 eV, which can reverse the change on switching. So such a difference may come from the face that was found, and not from the film or electrode."], "members": [{"member": "Pb in place of all the outermost cations", "r²SCAN+rVV10": -0.17, "PBEsol": -0.17, "LDA": -0.15, "RPBE": -0.17, "TASK": -0.16}, {"member": "Sr in place of all the outermost cations", "r²SCAN+rVV10": -0.19, "PBEsol": -0.17, "LDA": -0.17, "RPBE": -0.17, "TASK": -0.19}], "agreement": {"margin": 0.05, "all methods": {"on_each_member's_sign": {"agree": 2, "disagree": 0}, "on_each_pair's_order": {"agree": 0, "disagree": 0, "too_close_to_tell": 1}}, "PBEsol against r²SCAN+rVV10": {"on_each_member's_sign": {"agree": 2, "disagree": 0}, "on_each_pair's_order": {"agree": 0, "disagree": 0, "too_close_to_tell": 1}, "mean_difference": 0.01, "mean_absolute_difference_as_percent_of_the_mean_size": 5.6, "mean_absolute_difference_in_changes_between_members_as_percent_of_their_mean_size": null}, "LDA against r²SCAN+rVV10": {"on_each_member's_sign": {"agree": 2, "disagree": 0}, "on_each_pair's_order": {"agree": 0, "disagree": 0, "too_close_to_tell": 1}, "mean_difference": 0.02, "mean_absolute_difference_as_percent_of_the_mean_size": 11.1, "mean_absolute_difference_in_changes_between_members_as_percent_of_their_mean_size": null}, "RPBE against r²SCAN+rVV10": {"on_each_member's_sign": {"agree": 2, "disagree": 0}, "on_each_pair's_order": {"agree": 0, "disagree": 0, "too_close_to_tell": 1}, "mean_difference": 0.01, "mean_absolute_difference_as_percent_of_the_mean_size": 5.6, "mean_absolute_difference_in_changes_between_members_as_percent_of_their_mean_size": null}, "TASK against r²SCAN+rVV10": {"on_each_member's_sign": {"agree": 2, "disagree": 0}, "on_each_pair's_order": {"agree": 0, "disagree": 0, "too_close_to_tell": 1}, "mean_difference": 0.005, "mean_absolute_difference_as_percent_of_the_mean_size": 2.8, "mean_absolute_difference_in_changes_between_members_as_percent_of_their_mean_size": null}}}, {"quantity": "the energy polarised upwards less downwards, in J/m²", "methods_and_checks": ["Each is a shorted, periodic stack at 0 K, relaxed in r²SCAN+rVV10 in VASP from one domain, with interfaces that the learned potential PET-MAD proposed. The other methods are single points on that structure. The electrodes are strained onto the film, by amounts and in cells that can differ between members. An alloy is one ordered arrangement. A stack with an electrode of pure Fe, Co or Ni has collinear spin, and any other has no spin, even if it's magnetic. These energies have no measured values to be checked against. Faces of nearly the same energy can have very different barriers, and the search can miss a lower one. Between HfO₂, Hf₀.₅Zr₀.₅O₂ and ZrO₂ on one electrode, beyond the usual shift between those films, 30% of the barriers differed by over 0.25 eV (14% of their mean), and the worst by 2.5 eV, which can reverse the change on switching. So such a difference may come from the face that was found, and not from the film or electrode."], "members": [{"member": "Pb in place of all the outermost cations", "r²SCAN+rVV10": 0.37, "PBEsol": 0.34, "LDA": 0.27, "RPBE": 0.55}, {"member": "Sr in place of all the outermost cations", "r²SCAN+rVV10": 0.41, "PBEsol": 0.37, "LDA": 0.34, "RPBE": 0.51}], "agreement": {"margin": 0.03, "all methods": {"on_each_member's_sign": {"agree": 2, "disagree": 0}, "on_each_pair's_order": {"agree": 0, "disagree": 1}}, "PBEsol against r²SCAN+rVV10": {"on_each_member's_sign": {"agree": 2, "disagree": 0}, "on_each_pair's_order": {"agree": 0, "disagree": 0, "too_close_to_tell": 1}, "mean_difference": -0.035, "mean_absolute_difference_as_percent_of_the_mean_size": 9.0, "mean_absolute_difference_in_changes_between_members_as_percent_of_their_mean_size": 25.0}, "LDA against r²SCAN+rVV10": {"on_each_member's_sign": {"agree": 2, "disagree": 0}, "on_each_pair's_order": {"agree": 1, "disagree": 0}, "mean_difference": -0.085, "mean_absolute_difference_as_percent_of_the_mean_size": 21.8, "mean_absolute_difference_in_changes_between_members_as_percent_of_their_mean_size": 75.0}, "RPBE against r²SCAN+rVV10": {"on_each_member's_sign": {"agree": 2, "disagree": 0}, "on_each_pair's_order": {"agree": 0, "disagree": 1}, "mean_difference": 0.14, "mean_absolute_difference_as_percent_of_the_mean_size": 35.9, "mean_absolute_difference_in_changes_between_members_as_percent_of_their_mean_size": 200.0}}}]}